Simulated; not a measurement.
{"formula": "K4La3PuS8", "space_group": "R-3m", "property": "magnetic ordering temperature, exchange couplings and magnons", "method": {"name": "r²SCAN+rVV10 fit to collinear orders' energies, with a classical Monte Carlo", "program": "The DFT code and UppASD 6.0.2", "known_error": "Our tests had too few crystals with such spins to give its error."}, "notes": ["These values belong to the calculated collinear order, which may well not be the real one, and another order would have others.", "The couplings are from the energies of collinear orders, with the relaxed crystal held. 6 runs were made, in cells of up to 32 atoms. The k-meshes have 24 to 25 points.", "The Curie–Weiss temperature is much rougher than an ordering temperature, and can have the wrong sign where couplings compete.", "With the same couplings, quantum spins S would have mean-field and Curie–Weiss temperatures (S + 1)/S times as large as these classical ones.", "The remaining notes are on the crystal's structure and ground state.", "A partly filled 5f shell has several states in r²SCAN, and a calculation can end in one that is up to 0.1 eV per atom above the lowest, with another gap and another ranking of the magnetic orders.", "r²SCAN puts the filled 5f levels of plutonium too high and the empty ones too low, so the real gap may be much wider than r²SCAN's.", "With spin–orbit coupling a gap in r²SCAN+rVV10 is usually too narrow, so it needn't be nearer the real one than the gap without.", "r²SCAN+rVV10 can choose the wrong magnetic order, or give one to a crystal that really has none."], "caution": "Some of these results are doubtful; see the notes after them.", "structure": {"cell": {"a": 8.48, "c": 21.745}, "sites": [["K", "3a", 0, 0, 0], ["K", "9e", 0.5, 0, 0], ["La", "9d", 0.5, 0, 0.5], ["Pu", "3b", 0, 0, 0.5], ["S", "6c", 0, 0, 0.2378], ["S", "18h", 0.1634, 0.8366, 0.5699]], "relaxed_in": "r²SCAN+rVV10", "starting_structure": "a calculated one from the Alexandria database"}, "values": {"curie_temperature_K": null}, "ground_state": {"method": "r²SCAN+rVV10", "program": "dft", "energy_above_hull_meV_per_atom": 2, "magnetic_order": "ferromagnetic", "kind_of_order_is_decided_in_this_method": false}, "notes_on_the_results": {"notes": ["Because of the f moments of Pu, none of the figures below is given as a value.", "They are fitted to E = −Σ J e·e over pairs of unit vectors, so a positive J favours parallel spins. There are 2 couplings, out to 8.7 Å, which take in those of longer bonds. The fit misses the energies by 0.06 meV per spin, where those energies span 1.1 meV per spin. So large a misfit could hide weak couplings that matter, so the results are rough. The spins are Pu 5.0 μB, by the orders' net moments. Spin–orbit coupling is left out, and the functional describes the f moments of Pu badly, so what follows may be far from the truth.", "The chief couplings in meV, each with the first atom's number of such neighbours: Pu–Pu +0.19 (6 at 8.48 Å), +0.10 (6 at 8.75 Å).", "All of one atom's couplings add up to: Pu +1.70 meV.", "In the model this order is stable against every small turn, so no spiral, canting or other order lies lower.", "In a classical Monte Carlo (UppASD) it orders at 5.2 K, against 6.6 K in mean field. The order's stiffness depends on distant couplings, which stand in for all longer ones, so the Monte Carlo's figure is rough. The Curie–Weiss temperature is +6.6 K for these classical spins.", "Magnons, by UppASD's linear spin-wave theory without anisotropy: their band is 0.92 meV wide, and the stiffness D of ħω = Dq² is 8.1 meV Å², the geometric mean of three principal values that run from 6.0 to 9.5. That is an exchange stiffness A of 0.04 pJ/m. But the long waves depend too much on distant couplings for that to be given as a value.", "The remaining notes are on the crystal's structure and ground state.", "The ground state's moments on plutonium are the spins alone, without the orbital moments that spin–orbit coupling brings. The real moments on plutonium, and their order, may be quite different, or they may vanish.", "The magnetic order is undecided, since the lowest states are too close to rank with confidence."]}, "run_times": {"this_property": ["r²SCAN+rVV10 single point, 6 runs (32 atoms, spin-polarised): from 47 s to 2.5 min (both of those: 24 k-points) on 16 vCPUs (Intel Xeon), summing to 10 min.", "UppASD, classical Heisenberg Monte Carlo temperature scan with the model's ground state and spin waves (1 spin and 6 couplings per cell, supercells of some thousands of spins): 16 s on 16 vCPUs (AMD EPYC).", "Together these used 2.7 vCPU-hours."]}}